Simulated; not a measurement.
{"formula": "CsRbHfO3", "space_group": "C2/c", "property": "orbital make-up of the electronic states", "method": {"name": "r²SCAN, with Löwdin's projections of the states", "program": "our DFT code", "known_error": "In our tests on 61 crystals, our DFT code and VASP agreed within 0.05 eV on a centre and 1 point on a share nine times in ten, but another choice of orbitals often changes a share by 10 to 60% of itself, and typically moves a centre by 0.1 eV, or by 0.3 for an early metal's d and 0.7 for a metal's p."}, "notes": ["Our DFT code projects the states on free atoms' orbitals, made orthogonal by Löwdin's method, and our own script averages over energy, so counts and shares are approximate.", "A shell's centre is the mean energy of the middle 80% of its filled states, over all its element's atoms, and its marks are the means around their 10% and 90% points. Its count includes its share of the bonds, so a formally empty shell has one too.", "What a shell has below the lowest energy that is counted, as in the 2s bands of N, O and F, is left out, so its count can be short.", "Energies are from the valence-band top, and states are counted down to −12 eV, or −17 for Cs 5p and Rb 4p. A shell may have gaps between its marks, so its centre is a mean and needn't be a level. Weight in a distant band can pull a mark far out, and the centre too.", "The shares of the highest filled and the lowest empty state are means over any states that are degenerate with them. Those within 0.3 eV can differ, since a flatter band nearby can outweigh that state.", "The empty d shell of Cs isn't projected on, so the other atoms' shares take in part of that weight.", "These states are calculated without spin–orbit coupling, which would split Cs 5p, Hf 5d and Rb 4p.", "The remaining notes are on the crystal's structure and ground state.", "The gap in r²SCAN is typically 20 to 30% too narrow, by our tests."], "caution": "Some of these results are doubtful; see the notes after them.", "values": {"filled_shells": {"Cs 5p": {"electrons_per_atom": 5.9, "centre_eV": -7.59, "lower_mark_eV": -7.8, "upper_mark_eV": -7.3}, "Rb 4p": {"electrons_per_atom": 6.0, "centre_eV": -9.39, "lower_mark_eV": -9.7, "upper_mark_eV": -8.9}, "Hf 5d": {"electrons_per_atom": 1.9, "centre_eV": -2.12, "lower_mark_eV": -3.2, "upper_mark_eV": -1.1}, "O 2p": {"electrons_per_atom": 5.1, "centre_eV": -1.28, "lower_mark_eV": -2.7, "upper_mark_eV": -0.3}}, "shares_within_0.3_eV_of_the_valence_band_top_percent": {"O 2p": 95, "Hf 5d": 1, "the rest": 5}, "shares_within_0.3_eV_of_the_conduction_band_bottom_percent": {"O 2p": 2, "Hf 5d": 1, "the rest": 97}, "shares_of_the_highest_filled_state_percent": {"O 2p": 96, "the rest": 4}, "shares_of_the_lowest_empty_state_percent": {"Hf 5d": 1, "the rest": 99}}, "structure": {"cell": {"a": 6.67, "b": 12.977, "c": 5.917, "beta": 95.64}, "sites": [["Cs", "4e", 0, 0.2511, 0.25], ["Rb", "4e", 0, 0.5873, 0.25], ["Hf", "4e", 0, 0.9515, 0.25], ["O", "4e", 0, 0.8035, 0.25], ["O", "8f", 0.1941, 0.0175, 0.4985]], "relaxed_in": "r²SCAN", "starting_structure": "a calculated one from the Alexandria database"}, "ground_state": {"method": "r²SCAN", "program": "our DFT code", "energy_above_hull_meV_per_atom": 19, "magnetic_order": "none"}, "notes_on_the_results": {"notes": ["The highest energy at which Cs 5p holds most of the states is −7.22 eV, and the next band begins 4.10 eV above that. The highest energy at which Rb 4p holds most of the states is −9.07 eV, and the next band begins 1.15 eV above that.", "The rest of the states lies in shells that aren't named, such as most elements' outer s, or in no orbital, as between the atoms. At the conduction-band bottom it is so large that the named shells are a poor description. Most metals' empty p shells aren't projected on, so their neighbours' counts and shares take in part of that weight.", "The remaining notes are on the crystal's structure and ground state.", "The crystal lies 19 meV per atom above another structure of this formula, one from our own calculations in space group P2_1/m."]}, "run_times": {"this_property": ["Our DFT code, r²SCAN single point with density of states (12 atoms, 5×5×5 k-mesh, 10×10×10 k-mesh for the density of states): 34 s on 16 vCPUs (Intel Xeon)."]}}